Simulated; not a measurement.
{"series": "on β-Si₃N₄(0001) with 6.0 NH₂ and 6.0 NH per nm²: SiL₄ binds at N–H and loses L as HL", "what_changes": "the ligand L", "about": "These values are gathered from the members' own records, and the series may have further members that aren't given here. A pair of members is compared in the methods that have both. The methods disagree on it if two put it in opposite orders, each by more than any stated margin, and it's otherwise too close to tell if one is within that margin. Signs are counted likewise. A percentage is null where the mean size is within the margin. Agreement between methods doesn't show that they're right.", "quantities": [{"quantity": "the barrier from the lowest earlier minimum on the surface to the saddle, in eV", "methods_and_checks": ["Plane-wave PAW DFT on slabs in VASP 6.6.1, with no zero-point terms. A learned potential proposed the structures, r²SCAN+rVV10 converged them, and any other method is a single point on those. This sort of step missed our check against measurements. Against 4 measured apparent activation energies, of silanes with silica's OH and of water with Al–CH₃, with zero-point terms added, r²SCAN+rVV10 was off by 0.27 eV on average (31% of their mean size), and too low in 2. On the same structures the error was 0.26 eV (30%) in HSE06-D3(BJ), 0.28 eV (33%) in rev-vdW-DF2, 0.48 eV (56%) in RPBE. Of 5 differences over 0.3 eV between those cases, r²SCAN+rVV10 had the right sign in 3, and was off by 0.45 eV (55%) on average. One reference was measured in supercritical CO₂, and one is our slope through two measured rates. No barrier of a metal precursor, or on a nitride, was checked. As a rough test of energies, one molecule's ligand exchanges in r²SCAN+rVV10 released this share of a whole cycle's measured heat, which includes the film's condensation: 72% for Al₂O₃. These checks, and any counts of repeated searches, are from calculations in our DFT code, another code. On our DFT code's structures for 81 cases, VASP's barriers and energies differed from that code's by a mean 0.016 eV in r²SCAN+rVV10 (1.4% of their mean size), by 0.009 eV or less in HSE06-D3(BJ) and RPBE (under 1%), and by 0.031 eV in rev-vdW-DF2 (3%). In the 38 quickest of 64 cases that were repeated whole, r²SCAN+rVV10's values differed by a median 0.013 eV (1%). But three of those searches ended with another path or site, and had values up to fourfold, or 1.5 eV, apart. RPBE has no dispersion term, so can put a state that dispersion binds, as it does a large adsorbed molecule, far too high. The methods' agreement is therefore also counted without it. A value “on a cluster” is a hybrid's on the slab, corrected to the named method on a cluster that is cut from it, and so isn't independent of that hybrid's."], "members": [{"member": "Br", "note": "Its own record lists a doubt.", "r²SCAN+rVV10": 0.34, "HSE06-D3(BJ)": 0.29, "rev-vdW-DF2": 0.32, "RPBE": 1.01, "ωB97M-V on a cluster": 0.31}, {"member": "F", "r²SCAN+rVV10": 1.1, "CCSD(T) on a cluster": 1.19, "HSE06-D3(BJ)": 1.08, "rev-vdW-DF2": 0.99, "RPBE": 0.93, "ωB97M-V on a cluster": 1.16}, {"member": "Me", "r²SCAN+rVV10": 2.35, "CCSD(T) on a cluster": 2.45, "HSE06-D3(BJ)": 2.33, "rev-vdW-DF2": 2.33, "RPBE": 3.01, "ωB97M-V on a cluster": 2.42}, {"member": "NCO", "r²SCAN+rVV10": 0.24, "HSE06-D3(BJ)": 0.29, "rev-vdW-DF2": 0.28, "RPBE": 0.97, "ωB97M-V on a cluster": 0.21}, {"member": "OMe", "note": "Its own record lists a doubt.", "r²SCAN+rVV10": 1.09, "CCSD(T) on a cluster": 1.27, "HSE06-D3(BJ)": 1.13, "rev-vdW-DF2": 1.03, "RPBE": 1.65, "ωB97M-V on a cluster": 1.21}], "agreement": {"margin": 0.03, "all methods but RPBE and ωB97M-V on a cluster and CCSD(T) on a cluster": {"on_each_member's_sign": {"agree": 5, "disagree": 0}, "on_each_pair's_order": {"agree": 8, "disagree": 0, "too_close_to_tell": 2}}, "all methods": {"on_each_member's_sign": {"agree": 5, "disagree": 0}, "on_each_pair's_order": {"agree": 6, "disagree": 2, "too_close_to_tell": 2}}, "HSE06-D3(BJ) against r²SCAN+rVV10": {"on_each_member's_sign": {"agree": 5, "disagree": 0}, "on_each_pair's_order": {"agree": 8, "disagree": 0, "too_close_to_tell": 2}, "mean_difference": 0.0, "mean_absolute_difference_as_percent_of_the_mean_size": 3.5, "mean_absolute_difference_in_changes_between_members_as_percent_of_their_mean_size": 5.2}, "rev-vdW-DF2 against r²SCAN+rVV10": {"on_each_member's_sign": {"agree": 5, "disagree": 0}, "on_each_pair's_order": {"agree": 9, "disagree": 0, "too_close_to_tell": 1}, "mean_difference": -0.034, "mean_absolute_difference_as_percent_of_the_mean_size": 4.9, "mean_absolute_difference_in_changes_between_members_as_percent_of_their_mean_size": 6.8}, "RPBE against r²SCAN+rVV10": {"on_each_member's_sign": {"agree": 5, "disagree": 0}, "on_each_pair's_order": {"agree": 7, "disagree": 2, "too_close_to_tell": 1}, "mean_difference": 0.49, "mean_absolute_difference_as_percent_of_the_mean_size": 54.5, "mean_absolute_difference_in_changes_between_members_as_percent_of_their_mean_size": 38.4}, "ωB97M-V on a cluster against r²SCAN+rVV10": {"on_each_member's_sign": {"agree": 5, "disagree": 0}, "on_each_pair's_order": {"agree": 9, "disagree": 0, "too_close_to_tell": 1}, "mean_difference": 0.038, "mean_absolute_difference_as_percent_of_the_mean_size": 6.1, "mean_absolute_difference_in_changes_between_members_as_percent_of_their_mean_size": 8.0}, "CCSD(T) on a cluster against r²SCAN+rVV10": {"on_each_member's_sign": {"agree": 3, "disagree": 0}, "on_each_pair's_order": {"agree": 2, "disagree": 0, "too_close_to_tell": 1}, "mean_difference": 0.123, "mean_absolute_difference_as_percent_of_the_mean_size": 8.1, "mean_absolute_difference_in_changes_between_members_as_percent_of_their_mean_size": 7.1}}}, {"quantity": "the largest rise on the whole way from the reactants to the products, any desorption included, in eV", "methods_and_checks": ["Plane-wave PAW DFT on slabs in VASP 6.6.1, with no zero-point terms. A learned potential proposed the structures, r²SCAN+rVV10 converged them, and any other method is a single point on those. This sort of step missed our check against measurements. Against 4 measured apparent activation energies, of silanes with silica's OH and of water with Al–CH₃, with zero-point terms added, r²SCAN+rVV10 was off by 0.27 eV on average (31% of their mean size), and too low in 2. On the same structures the error was 0.26 eV (30%) in HSE06-D3(BJ), 0.28 eV (33%) in rev-vdW-DF2, 0.48 eV (56%) in RPBE. Of 5 differences over 0.3 eV between those cases, r²SCAN+rVV10 had the right sign in 3, and was off by 0.45 eV (55%) on average. One reference was measured in supercritical CO₂, and one is our slope through two measured rates. No barrier of a metal precursor, or on a nitride, was checked. As a rough test of energies, one molecule's ligand exchanges in r²SCAN+rVV10 released this share of a whole cycle's measured heat, which includes the film's condensation: 72% for Al₂O₃. These checks, and any counts of repeated searches, are from calculations in our DFT code, another code. On our DFT code's structures for 81 cases, VASP's barriers and energies differed from that code's by a mean 0.016 eV in r²SCAN+rVV10 (1.4% of their mean size), by 0.009 eV or less in HSE06-D3(BJ) and RPBE (under 1%), and by 0.031 eV in rev-vdW-DF2 (3%). In the 38 quickest of 64 cases that were repeated whole, r²SCAN+rVV10's values differed by a median 0.013 eV (1%). But three of those searches ended with another path or site, and had values up to fourfold, or 1.5 eV, apart. RPBE has no dispersion term, so can put a state that dispersion binds, as it does a large adsorbed molecule, far too high. The methods' agreement is therefore also counted without it. A value “on a cluster” is a hybrid's on the slab, corrected to the named method on a cluster that is cut from it, and so isn't independent of that hybrid's."], "members": [{"member": "Br", "note": "Its own record lists a doubt.", "r²SCAN+rVV10": 0.34, "HSE06-D3(BJ)": 0.29, "rev-vdW-DF2": 0.32, "RPBE": 1.29, "ωB97M-V on a cluster": 0.31}, {"member": "F", "r²SCAN+rVV10": 1.1, "CCSD(T) on a cluster": 1.19, "HSE06-D3(BJ)": 1.08, "rev-vdW-DF2": 0.99, "RPBE": 1.08, "ωB97M-V on a cluster": 1.16}, {"member": "Me", "r²SCAN+rVV10": 2.35, "CCSD(T) on a cluster": 2.45, "HSE06-D3(BJ)": 2.33, "rev-vdW-DF2": 2.33, "RPBE": 3.19, "ωB97M-V on a cluster": 2.42}, {"member": "NCO", "r²SCAN+rVV10": 0.53, "HSE06-D3(BJ)": 0.48, "rev-vdW-DF2": 0.42, "RPBE": 1.41, "ωB97M-V on a cluster": 0.51}, {"member": "OMe", "note": "Its own record lists a doubt.", "r²SCAN+rVV10": 1.09, "CCSD(T) on a cluster": 1.27, "HSE06-D3(BJ)": 1.13, "rev-vdW-DF2": 1.03, "RPBE": 1.9, "ωB97M-V on a cluster": 1.21}], "agreement": {"margin": 0.03, "all methods but RPBE and ωB97M-V on a cluster and CCSD(T) on a cluster": {"on_each_member's_sign": {"agree": 5, "disagree": 0}, "on_each_pair's_order": {"agree": 9, "disagree": 0, "too_close_to_tell": 1}}, "all methods": {"on_each_member's_sign": {"agree": 5, "disagree": 0}, "on_each_pair's_order": {"agree": 7, "disagree": 2, "too_close_to_tell": 1}}, "HSE06-D3(BJ) against r²SCAN+rVV10": {"on_each_member's_sign": {"agree": 5, "disagree": 0}, "on_each_pair's_order": {"agree": 9, "disagree": 0, "too_close_to_tell": 1}, "mean_difference": -0.02, "mean_absolute_difference_as_percent_of_the_mean_size": 3.3, "mean_absolute_difference_in_changes_between_members_as_percent_of_their_mean_size": 4.6}, "rev-vdW-DF2 against r²SCAN+rVV10": {"on_each_member's_sign": {"agree": 5, "disagree": 0}, "on_each_pair's_order": {"agree": 9, "disagree": 0, "too_close_to_tell": 1}, "mean_difference": -0.064, "mean_absolute_difference_as_percent_of_the_mean_size": 5.9, "mean_absolute_difference_in_changes_between_members_as_percent_of_their_mean_size": 5.9}, "RPBE against r²SCAN+rVV10": {"on_each_member's_sign": {"agree": 5, "disagree": 0}, "on_each_pair's_order": {"agree": 7, "disagree": 2, "too_close_to_tell": 1}, "mean_difference": 0.692, "mean_absolute_difference_as_percent_of_the_mean_size": 64.7, "mean_absolute_difference_in_changes_between_members_as_percent_of_their_mean_size": 43.8}, "ωB97M-V on a cluster against r²SCAN+rVV10": {"on_each_member's_sign": {"agree": 5, "disagree": 0}, "on_each_pair's_order": {"agree": 9, "disagree": 0, "too_close_to_tell": 1}, "mean_difference": 0.04, "mean_absolute_difference_as_percent_of_the_mean_size": 5.5, "mean_absolute_difference_in_changes_between_members_as_percent_of_their_mean_size": 8.5}, "CCSD(T) on a cluster against r²SCAN+rVV10": {"on_each_member's_sign": {"agree": 3, "disagree": 0}, "on_each_pair's_order": {"agree": 2, "disagree": 0, "too_close_to_tell": 1}, "mean_difference": 0.123, "mean_absolute_difference_as_percent_of_the_mean_size": 8.1, "mean_absolute_difference_in_changes_between_members_as_percent_of_their_mean_size": 7.1}}}, {"quantity": "the saddle's energy from the gas, in eV", "methods_and_checks": ["Plane-wave PAW DFT on slabs in VASP 6.6.1, with no zero-point terms. A learned potential proposed the structures, r²SCAN+rVV10 converged them, and any other method is a single point on those. This sort of step missed our check against measurements. Against 4 measured apparent activation energies, of silanes with silica's OH and of water with Al–CH₃, with zero-point terms added, r²SCAN+rVV10 was off by 0.27 eV on average (31% of their mean size), and too low in 2. On the same structures the error was 0.26 eV (30%) in HSE06-D3(BJ), 0.28 eV (33%) in rev-vdW-DF2, 0.48 eV (56%) in RPBE. Of 5 differences over 0.3 eV between those cases, r²SCAN+rVV10 had the right sign in 3, and was off by 0.45 eV (55%) on average. One reference was measured in supercritical CO₂, and one is our slope through two measured rates. No barrier of a metal precursor, or on a nitride, was checked. As a rough test of energies, one molecule's ligand exchanges in r²SCAN+rVV10 released this share of a whole cycle's measured heat, which includes the film's condensation: 72% for Al₂O₃. These checks, and any counts of repeated searches, are from calculations in our DFT code, another code. On our DFT code's structures for 81 cases, VASP's barriers and energies differed from that code's by a mean 0.016 eV in r²SCAN+rVV10 (1.4% of their mean size), by 0.009 eV or less in HSE06-D3(BJ) and RPBE (under 1%), and by 0.031 eV in rev-vdW-DF2 (3%). In the 38 quickest of 64 cases that were repeated whole, r²SCAN+rVV10's values differed by a median 0.013 eV (1%). But three of those searches ended with another path or site, and had values up to fourfold, or 1.5 eV, apart. RPBE has no dispersion term, so can put a state that dispersion binds, as it does a large adsorbed molecule, far too high. The methods' agreement is therefore also counted without it. A value “on a cluster” is a hybrid's on the slab, corrected to the named method on a cluster that is cut from it, and so isn't independent of that hybrid's."], "members": [{"member": "Br", "note": "Its own record lists a doubt.", "r²SCAN+rVV10": -0.11, "HSE06-D3(BJ)": -0.29, "rev-vdW-DF2": -0.08, "RPBE": 1.29, "ωB97M-V on a cluster": -0.24}, {"member": "F", "r²SCAN+rVV10": 0.27, "CCSD(T) on a cluster": 0.56, "HSE06-D3(BJ)": 0.31, "rev-vdW-DF2": 0.3, "RPBE": 1.08, "ωB97M-V on a cluster": 0.38}, {"member": "Me", "r²SCAN+rVV10": 1.91, "CCSD(T) on a cluster": 1.98, "HSE06-D3(BJ)": 1.86, "rev-vdW-DF2": 1.94, "RPBE": 3.19, "ωB97M-V on a cluster": 1.96}, {"member": "NCO", "r²SCAN+rVV10": -0.45, "HSE06-D3(BJ)": -0.5, "rev-vdW-DF2": -0.29, "RPBE": 1.41, "ωB97M-V on a cluster": -0.51}, {"member": "OMe", "note": "Its own record lists a doubt.", "r²SCAN+rVV10": 0.39, "CCSD(T) on a cluster": 0.56, "HSE06-D3(BJ)": 0.41, "rev-vdW-DF2": 0.41, "RPBE": 1.9, "ωB97M-V on a cluster": 0.51}], "agreement": {"margin": 0.03, "all methods but RPBE and ωB97M-V on a cluster and CCSD(T) on a cluster": {"on_each_member's_sign": {"agree": 5, "disagree": 0}, "on_each_pair's_order": {"agree": 10, "disagree": 0}}, "all methods": {"on_each_member's_sign": {"agree": 3, "disagree": 2}, "on_each_pair's_order": {"agree": 6, "disagree": 3, "too_close_to_tell": 1}}, "HSE06-D3(BJ) against r²SCAN+rVV10": {"on_each_member's_sign": {"agree": 5, "disagree": 0}, "on_each_pair's_order": {"agree": 10, "disagree": 0}, "mean_difference": -0.044, "mean_absolute_difference_as_percent_of_the_mean_size": 10.9, "mean_absolute_difference_in_changes_between_members_as_percent_of_their_mean_size": 9.8}, "rev-vdW-DF2 against r²SCAN+rVV10": {"on_each_member's_sign": {"agree": 5, "disagree": 0}, "on_each_pair's_order": {"agree": 10, "disagree": 0}, "mean_difference": 0.054, "mean_absolute_difference_as_percent_of_the_mean_size": 8.6, "mean_absolute_difference_in_changes_between_members_as_percent_of_their_mean_size": 5.4}, "RPBE against r²SCAN+rVV10": {"on_each_member's_sign": {"agree": 3, "disagree": 2}, "on_each_pair's_order": {"agree": 7, "disagree": 3}, "mean_difference": 1.37, "mean_absolute_difference_as_percent_of_the_mean_size": 219.2, "mean_absolute_difference_in_changes_between_members_as_percent_of_their_mean_size": 44.6}, "ωB97M-V on a cluster against r²SCAN+rVV10": {"on_each_member's_sign": {"agree": 5, "disagree": 0}, "on_each_pair's_order": {"agree": 10, "disagree": 0}, "mean_difference": 0.018, "mean_absolute_difference_as_percent_of_the_mean_size": 15.0, "mean_absolute_difference_in_changes_between_members_as_percent_of_their_mean_size": 12.8}, "CCSD(T) on a cluster against r²SCAN+rVV10": {"on_each_member's_sign": {"agree": 3, "disagree": 0}, "on_each_pair's_order": {"agree": 2, "disagree": 0, "too_close_to_tell": 1}, "mean_difference": 0.177, "mean_absolute_difference_as_percent_of_the_mean_size": 20.6, "mean_absolute_difference_in_changes_between_members_as_percent_of_their_mean_size": 13.4}}}, {"quantity": "the adsorption energy, in eV", "methods_and_checks": ["Plane-wave PAW DFT on slabs in VASP 6.6.1, with no zero-point terms. A learned potential proposed the structures, r²SCAN+rVV10 converged them, and any other method is a single point on those. This sort of step missed our check against measurements. Against 4 measured apparent activation energies, of silanes with silica's OH and of water with Al–CH₃, with zero-point terms added, r²SCAN+rVV10 was off by 0.27 eV on average (31% of their mean size), and too low in 2. On the same structures the error was 0.26 eV (30%) in HSE06-D3(BJ), 0.28 eV (33%) in rev-vdW-DF2, 0.48 eV (56%) in RPBE. Of 5 differences over 0.3 eV between those cases, r²SCAN+rVV10 had the right sign in 3, and was off by 0.45 eV (55%) on average. One reference was measured in supercritical CO₂, and one is our slope through two measured rates. No barrier of a metal precursor, or on a nitride, was checked. As a rough test of energies, one molecule's ligand exchanges in r²SCAN+rVV10 released this share of a whole cycle's measured heat, which includes the film's condensation: 72% for Al₂O₃. These checks, and any counts of repeated searches, are from calculations in our DFT code, another code. On our DFT code's structures for 81 cases, VASP's barriers and energies differed from that code's by a mean 0.016 eV in r²SCAN+rVV10 (1.4% of their mean size), by 0.009 eV or less in HSE06-D3(BJ) and RPBE (under 1%), and by 0.031 eV in rev-vdW-DF2 (3%). In the 38 quickest of 64 cases that were repeated whole, r²SCAN+rVV10's values differed by a median 0.013 eV (1%). But three of those searches ended with another path or site, and had values up to fourfold, or 1.5 eV, apart. RPBE has no dispersion term, so can put a state that dispersion binds, as it does a large adsorbed molecule, far too high. The methods' agreement is therefore also counted without it. A value “on a cluster” is a hybrid's on the slab, corrected to the named method on a cluster that is cut from it, and so isn't independent of that hybrid's."], "members": [{"member": "Br", "note": "Its own record lists a doubt.", "r²SCAN+rVV10": -0.44, "HSE06-D3(BJ)": -0.58, "rev-vdW-DF2": -0.4, "RPBE": 0.27, "ωB97M-V on a cluster": -0.56}, {"member": "F", "r²SCAN+rVV10": -0.82, "CCSD(T) on a cluster": -0.63, "HSE06-D3(BJ)": -0.77, "rev-vdW-DF2": -0.69, "RPBE": 0.15, "ωB97M-V on a cluster": -0.78}, {"member": "Me", "r²SCAN+rVV10": -0.43, "CCSD(T) on a cluster": -0.46, "HSE06-D3(BJ)": -0.48, "rev-vdW-DF2": -0.39, "RPBE": 0.19, "ωB97M-V on a cluster": -0.46}, {"member": "NCO", "r²SCAN+rVV10": -0.69, "HSE06-D3(BJ)": -0.79, "rev-vdW-DF2": -0.57, "RPBE": 1.0, "ωB97M-V on a cluster": -0.78}, {"member": "OMe", "note": "Its own record lists a doubt.", "r²SCAN+rVV10": -0.7, "CCSD(T) on a cluster": -0.7, "HSE06-D3(BJ)": -0.72, "rev-vdW-DF2": -0.62, "RPBE": 0.25, "ωB97M-V on a cluster": -0.71}], "agreement": {"margin": 0.03, "all methods but RPBE and ωB97M-V on a cluster and CCSD(T) on a cluster": {"on_each_member's_sign": {"agree": 5, "disagree": 0}, "on_each_pair's_order": {"agree": 7, "disagree": 1, "too_close_to_tell": 2}}, "all methods": {"on_each_member's_sign": {"agree": 0, "disagree": 5}, "on_each_pair's_order": {"agree": 2, "disagree": 6, "too_close_to_tell": 2}}, "HSE06-D3(BJ) against r²SCAN+rVV10": {"on_each_member's_sign": {"agree": 5, "disagree": 0}, "on_each_pair's_order": {"agree": 7, "disagree": 0, "too_close_to_tell": 3}, "mean_difference": -0.052, "mean_absolute_difference_as_percent_of_the_mean_size": 11.7, "mean_absolute_difference_in_changes_between_members_as_percent_of_their_mean_size": 44.2}, "rev-vdW-DF2 against r²SCAN+rVV10": {"on_each_member's_sign": {"agree": 5, "disagree": 0}, "on_each_pair's_order": {"agree": 8, "disagree": 0, "too_close_to_tell": 2}, "mean_difference": 0.082, "mean_absolute_difference_as_percent_of_the_mean_size": 13.3, "mean_absolute_difference_in_changes_between_members_as_percent_of_their_mean_size": 25.0}, "RPBE against r²SCAN+rVV10": {"on_each_member's_sign": {"agree": 0, "disagree": 5}, "on_each_pair's_order": {"agree": 4, "disagree": 3, "too_close_to_tell": 3}, "mean_difference": 0.988, "mean_absolute_difference_as_percent_of_the_mean_size": 160.4, "mean_absolute_difference_in_changes_between_members_as_percent_of_their_mean_size": 230.8}, "ωB97M-V on a cluster against r²SCAN+rVV10": {"on_each_member's_sign": {"agree": 5, "disagree": 0}, "on_each_pair's_order": {"agree": 7, "disagree": 0, "too_close_to_tell": 3}, "mean_difference": -0.042, "mean_absolute_difference_as_percent_of_the_mean_size": 9.4, "mean_absolute_difference_in_changes_between_members_as_percent_of_their_mean_size": 38.5}, "CCSD(T) on a cluster against r²SCAN+rVV10": {"on_each_member's_sign": {"agree": 3, "disagree": 0}, "on_each_pair's_order": {"agree": 2, "disagree": 1}, "mean_difference": 0.0533, "mean_absolute_difference_as_percent_of_the_mean_size": 11.3, "mean_absolute_difference_in_changes_between_members_as_percent_of_their_mean_size": 56.4}}}, {"quantity": "the reaction energy, in eV", "methods_and_checks": ["Plane-wave PAW DFT on slabs in VASP 6.6.1, with no zero-point terms. A learned potential proposed the structures, r²SCAN+rVV10 converged them, and any other method is a single point on those. This sort of step missed our check against measurements. Against 4 measured apparent activation energies, of silanes with silica's OH and of water with Al–CH₃, with zero-point terms added, r²SCAN+rVV10 was off by 0.27 eV on average (31% of their mean size), and too low in 2. On the same structures the error was 0.26 eV (30%) in HSE06-D3(BJ), 0.28 eV (33%) in rev-vdW-DF2, 0.48 eV (56%) in RPBE. Of 5 differences over 0.3 eV between those cases, r²SCAN+rVV10 had the right sign in 3, and was off by 0.45 eV (55%) on average. One reference was measured in supercritical CO₂, and one is our slope through two measured rates. No barrier of a metal precursor, or on a nitride, was checked. As a rough test of energies, one molecule's ligand exchanges in r²SCAN+rVV10 released this share of a whole cycle's measured heat, which includes the film's condensation: 72% for Al₂O₃. These checks, and any counts of repeated searches, are from calculations in our DFT code, another code. On our DFT code's structures for 81 cases, VASP's barriers and energies differed from that code's by a mean 0.016 eV in r²SCAN+rVV10 (1.4% of their mean size), by 0.009 eV or less in HSE06-D3(BJ) and RPBE (under 1%), and by 0.031 eV in rev-vdW-DF2 (3%). In the 38 quickest of 64 cases that were repeated whole, r²SCAN+rVV10's values differed by a median 0.013 eV (1%). But three of those searches ended with another path or site, and had values up to fourfold, or 1.5 eV, apart. RPBE has no dispersion term, so can put a state that dispersion binds, as it does a large adsorbed molecule, far too high. The methods' agreement is therefore also counted without it. A value “on a cluster” is a hybrid's on the slab, corrected to the named method on a cluster that is cut from it, and so isn't independent of that hybrid's."], "members": [{"member": "Br", "note": "Its own record lists a doubt.", "r²SCAN+rVV10": -0.39, "HSE06-D3(BJ)": -0.58, "rev-vdW-DF2": -0.34, "RPBE": 0.41, "ωB97M-V on a cluster": -0.55}, {"member": "F", "r²SCAN+rVV10": 0.23, "CCSD(T) on a cluster": 0.19, "HSE06-D3(BJ)": 0.09, "rev-vdW-DF2": 0.2, "RPBE": 0.56, "ωB97M-V on a cluster": 0.13}, {"member": "Me", "r²SCAN+rVV10": -0.97, "CCSD(T) on a cluster": -1.11, "HSE06-D3(BJ)": -1.06, "rev-vdW-DF2": -0.9, "RPBE": -0.25, "ωB97M-V on a cluster": -1.08}, {"member": "NCO", "r²SCAN+rVV10": -0.52, "HSE06-D3(BJ)": -0.63, "rev-vdW-DF2": -0.46, "RPBE": 0.34, "ωB97M-V on a cluster": -0.62}, {"member": "OMe", "note": "Its own record lists a doubt.", "r²SCAN+rVV10": -0.14, "HSE06-D3(BJ)": -0.27, "rev-vdW-DF2": -0.1, "RPBE": 0.66}], "agreement": {"margin": 0.03, "all methods but RPBE and ωB97M-V on a cluster and CCSD(T) on a cluster": {"on_each_member's_sign": {"agree": 5, "disagree": 0}, "on_each_pair's_order": {"agree": 10, "disagree": 0}}, "all methods": {"on_each_member's_sign": {"agree": 2, "disagree": 3}, "on_each_pair's_order": {"agree": 9, "disagree": 1}}, "HSE06-D3(BJ) against r²SCAN+rVV10": {"on_each_member's_sign": {"agree": 5, "disagree": 0}, "on_each_pair's_order": {"agree": 10, "disagree": 0}, "mean_difference": -0.132, "mean_absolute_difference_as_percent_of_the_mean_size": 29.3, "mean_absolute_difference_in_changes_between_members_as_percent_of_their_mean_size": 8.3}, "rev-vdW-DF2 against r²SCAN+rVV10": {"on_each_member's_sign": {"agree": 5, "disagree": 0}, "on_each_pair's_order": {"agree": 10, "disagree": 0}, "mean_difference": 0.038, "mean_absolute_difference_as_percent_of_the_mean_size": 11.1, "mean_absolute_difference_in_changes_between_members_as_percent_of_their_mean_size": 7.9}, "RPBE against r²SCAN+rVV10": {"on_each_member's_sign": {"agree": 2, "disagree": 3}, "on_each_pair's_order": {"agree": 9, "disagree": 1}, "mean_difference": 0.702, "mean_absolute_difference_as_percent_of_the_mean_size": 156.0, "mean_absolute_difference_in_changes_between_members_as_percent_of_their_mean_size": 41.0}, "ωB97M-V on a cluster against r²SCAN+rVV10": {"on_each_member's_sign": {"agree": 4, "disagree": 0}, "on_each_pair's_order": {"agree": 6, "disagree": 0}, "mean_difference": -0.118, "mean_absolute_difference_as_percent_of_the_mean_size": 22.3, "mean_absolute_difference_in_changes_between_members_as_percent_of_their_mean_size": 5.1}, "CCSD(T) on a cluster against r²SCAN+rVV10": {"on_each_member's_sign": {"agree": 2, "disagree": 0}, "on_each_pair's_order": {"agree": 1, "disagree": 0}, "mean_difference": -0.09, "mean_absolute_difference_as_percent_of_the_mean_size": 15.0, "mean_absolute_difference_in_changes_between_members_as_percent_of_their_mean_size": 8.3}}}]}